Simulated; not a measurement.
{"material": "Pt(001) on NiSi(011) (MnP structure)", "family": "metal films on ceramics with which they would react", "design": {"metal": "Pt(001)", "substrate": "NiSi(011)"}, "interface": "Pt(001) on NiSi(011) (MnP structure)", "metal_structure": "fcc", "model": "A clean film on a clean face, at 0 K. It is strained to a common cell with at least six of its atoms to a layer, and never to a smaller one or a multiple of that, even where the two lattices match, so it usually meets the face at many different sites. The work of adhesion is the work to part them, or twice the metal's surface energy if that is less. The contact angle follows from it by the Young–Dupré equation.", "method": "r²SCAN+rVV10 with PAW at 450 eV, in the DFT code. The learned potential PET-MAD searched for the face's reconstruction and the film's placing, and DFT relaxed the lowest that it found, with the ceramic's lower half held and the film's outer layers rigid. There is no dipole correction. Each material's crystal and surface energy, and an insulator's band edges, were calculated once beforehand, and aren't among this design's timed runs.", "check_against_measurements": {"summary": "This method failed its check. On 45 pairs that would react, changes in the work of adhesion were 1.3 J/m² from those of liquid drops, mostly read at second hand, where 0.45 was allowed and predicting none gives 0.94. Under half of the large changes had the right sign. The drops' works were divided by 0.78, for temperature. A real drop lies on the products of its reaction, while this film lies on the unreacted crystal. The angle was not scored, and the height and any barrier are unchecked.", "properties": {}}, "work_of_adhesion_J_per_m2": 4.37, "work_to_part_J_per_m2": 4.37, "work_to_part_before_sides_relax_J_per_m2": 5.08, "work_to_part_by_PET_MAD_J_per_m2": 3.65, "given_back_as_sides_relax_J_per_m2": {"film": 0.38, "ceramic": 0.33}, "contact_angle_degrees": 42, "metal_surface_energy_J_per_m2": 2.5, "ceramic_surface_energy_mean_of_both_faces_J_per_m2": 1.97, "first_layer_above_highest_ceramic_atom_angstrom": 1.06, "first_layer_to_nearest_ceramic_atom": {"Pt–Si": {"least_angstrom": 2.25, "mean_angstrom": 2.34, "film_atoms": 13, "film_atoms_near_the_least": 13, "near_means_within_angstrom": 0.35}, "Pt–Ni": {"least_angstrom": 2.55, "mean_angstrom": 2.73, "film_atoms": 13, "film_atoms_near_the_least": 12, "near_means_within_angstrom": 0.35}}, "in_the_top_angstrom_of_a_cell_of_the_bare_face": "2 Si and 4 Ni", "area_angstrom2": 99.2, "film_principal_strains": [0.0571, -0.0633], "angle_as_laid_between_film_shortest_in_plane_bond_and_face_shortest_repeat_degrees": 19.9, "k_mesh": [3, 2, 1], "crystals": ["NiSi is indexed in Pnma, with a = 5.106 Å, b = 3.337 Å, c = 5.549 Å, as DFT relaxed it. It started from the Crystallography Open Database's entry 2300558, which PET-MAD relaxed first."], "structure_relaxed_by_PET_MAD": {"cell_angstrom": [[5.106, 6.475, 0.0], [-10.213, 6.475, 0.0], [0.0, 0.0, 26.114]], "elements": ["Si", "Si", "Si", "Si", "Si", "Si", "Ni", "Ni", "Ni", "Ni", "Ni", "Ni", "Ni", "Ni", "Ni", "Ni", "Ni", "Ni", "Si", "Si", "Si", "Si", "Si", "Si", "Si", "Si", "Si", "Si", "Si", "Si", "Ni", "Ni", "Ni", "Ni", "Ni", "Ni", "Ni", "Ni", "Ni", "Ni", "Ni", "Ni", "Si", "Si", "Si", "Si", "Si", "Si", "Si", "Si", "Si", "Si", "Si", "Si", "Ni", "Ni", "Ni", "Ni", "Ni", "Ni", "Ni", "Ni", "Ni", "Ni", "Ni", "Ni", "Si", "Si", "Si", "Si", "Si", "Si", "Pt", "Pt", "Pt", "Pt", "Pt", "Pt", "Pt", "Pt", "Pt", "Pt", "Pt", "Pt", "Pt", "Pt", "Pt", "Pt", "Pt", "Pt", "Pt", "Pt", "Pt", "Pt", "Pt", "Pt", "Pt", "Pt", "Pt", "Pt", "Pt", "Pt", "Pt", "Pt", "Pt", "Pt", "Pt", "Pt", "Pt", "Pt", "Pt", "Pt", "Pt", "Pt", "Pt", "Pt", "Pt", "Pt", "Pt", "Pt", "Pt", "Pt", "Pt", "Pt"], "positions_angstrom": [[-1.682, 9.286, 5.5], [-6.788, 9.286, 5.5], [-1.682, 2.811, 5.5], [-5.974, 6.049, 5.501], [4.239, 6.049, 5.501], [-0.868, 6.049, 5.501], [-5.103, 7.994, 6.281], [0.003, 1.52, 6.281], [0.003, 7.994, 6.281], [-2.553, 11.231, 6.278], [2.553, 4.756, 6.278], [-2.553, 4.756, 6.278], [-5.17, 4.122, 6.485], [-5.17, 10.596, 6.485], [-0.064, 4.122, 6.485], [-2.487, 7.359, 6.486], [-7.593, 7.359, 6.486], [2.62, 7.359, 6.486], [-9.283, 6.051, 7.211], [0.93, 6.051, 7.211], [-4.177, 6.051, 7.211], [-3.479, 9.289, 7.211], [1.627, 2.815, 7.211], [-3.479, 2.815, 7.211], [-6.713, 4.282, 8.248], [-6.713, 10.757, 8.248], [-1.606, 4.282, 8.248], [-0.946, 7.519, 8.248], [-6.053, 7.519, 8.248], [-0.946, 1.044, 8.248], [-5.066, 9.448, 8.989], [0.041, 2.973, 8.989], [0.041, 9.448, 8.989], [-7.7, 6.211, 8.989], [2.513, 6.211, 8.989], [-2.594, 6.211, 8.989], [-5.147, 5.665, 9.359], [-5.126, 12.119, 9.351], [-0.016, 5.645, 9.302], [-2.517, 8.895, 9.315], [-7.635, 8.882, 9.334], [-2.524, 2.416, 9.325], [-4.134, 7.588, 10.106], [-9.268, 7.566, 10.183], [0.922, 7.578, 10.106], [-3.522, 10.777, 10.221], [1.636, 4.318, 10.152], [-3.487, 4.336, 10.103], [-0.991, 9.208, 11.122], [-6.036, 9.227, 11.073], [-0.863, 2.669, 11.037], [-6.776, 5.883, 11.125], [3.518, 5.942, 11.124], [-1.661, 6.026, 11.055], [-5.065, 11.119, 11.993], [0.025, 4.699, 11.731], [-5.036, 4.603, 11.835], [-2.667, 7.905, 11.944], [-7.675, 7.856, 11.843], [2.49, 7.893, 11.822], [-2.574, 10.534, 12.259], [2.582, 4.03, 12.203], [-2.458, 3.983, 12.057], [-0.081, 7.31, 12.088], [-5.138, 7.24, 12.027], [-0.099, 0.877, 12.193], [-4.529, 9.156, 13.158], [-0.277, 3.284, 13.474], [0.974, 9.197, 13.0], [-8.556, 6.126, 13.016], [1.631, 6.018, 12.791], [-3.477, 5.882, 12.866], [1.285, 13.197, 14.932], [0.221, 10.775, 14.559], [-0.23, 8.043, 14.663], [3.826, 12.183, 13.852], [-1.18, 14.067, 14.31], [-2.292, 11.671, 14.753], [-2.703, 9.078, 14.536], [-3.706, 14.884, 14.229], [-5.246, 12.702, 14.592], [-1.03, 16.708, 14.492], [2.882, 9.775, 14.659], [-7.798, 13.662, 14.621], [-3.697, 17.565, 14.632], [3.085, 13.887, 16.699], [2.213, 11.419, 16.705], [1.378, 8.917, 16.726], [0.612, 6.387, 16.662], [0.137, 14.965, 16.651], [-0.604, 12.453, 16.732], [-1.341, 9.929, 16.718], [-2.594, 15.901, 16.619], [-3.324, 13.42, 16.639], [-4.17, 10.937, 16.614], [-5.359, 16.886, 16.64], [-6.022, 14.4, 16.636], [-6.891, 11.916, 16.659], [1.188, 13.171, 18.651], [0.402, 10.68, 18.651], [-0.384, 8.19, 18.651], [3.937, 12.174, 18.651], [-1.562, 14.167, 18.651], [-2.348, 11.676, 18.651], [-3.133, 9.186, 18.651], [-4.312, 15.163, 18.651], [-5.097, 12.672, 18.651], [-0.777, 16.657, 18.651], [3.152, 9.684, 18.651], [-7.847, 13.669, 18.651], [-3.526, 17.653, 18.651], [2.955, 13.918, 20.614], [2.17, 11.427, 20.614], [1.384, 8.937, 20.614], [0.598, 6.447, 20.614], [0.206, 14.914, 20.614], [-0.58, 12.424, 20.614], [-1.366, 9.933, 20.614], [-2.544, 15.91, 20.614], [-3.33, 13.42, 20.614], [-4.115, 10.929, 20.614], [-5.294, 16.906, 20.614], [-6.079, 14.416, 20.614], [-6.865, 11.925, 20.614]]}, "structure_relaxed_by_DFT": {"cell_angstrom": [[5.106, 6.475, 0.0], [-10.213, 6.475, 0.0], [0.0, 0.0, 26.114]], "elements": ["Si", "Si", "Si", "Si", "Si", "Si", "Ni", "Ni", "Ni", "Ni", "Ni", "Ni", "Ni", "Ni", "Ni", "Ni", "Ni", "Ni", "Si", "Si", "Si", "Si", "Si", "Si", "Si", "Si", "Si", "Si", "Si", "Si", "Ni", "Ni", "Ni", "Ni", "Ni", "Ni", "Ni", "Ni", "Ni", "Ni", "Ni", "Ni", "Si", "Si", "Si", "Si", "Si", "Si", "Si", "Si", "Si", "Si", "Si", "Si", "Ni", "Ni", "Ni", "Ni", "Ni", "Ni", "Ni", "Ni", "Ni", "Ni", "Ni", "Ni", "Si", "Si", "Si", "Si", "Si", "Si", "Pt", "Pt", "Pt", "Pt", "Pt", "Pt", "Pt", "Pt", "Pt", "Pt", "Pt", "Pt", "Pt", "Pt", "Pt", "Pt", "Pt", "Pt", "Pt", "Pt", "Pt", "Pt", "Pt", "Pt", "Pt", "Pt", "Pt", "Pt", "Pt", "Pt", "Pt", "Pt", "Pt", "Pt", "Pt", "Pt", "Pt", "Pt", "Pt", "Pt", "Pt", "Pt", "Pt", "Pt", "Pt", "Pt", "Pt", "Pt", "Pt", "Pt", "Pt", "Pt"], "positions_angstrom": [[-1.682, 9.286, 5.5], [-6.788, 9.286, 5.5], [-1.682, 2.811, 5.5], [-5.974, 6.049, 5.501], [4.239, 6.049, 5.501], [-0.868, 6.049, 5.501], [-5.103, 7.994, 6.281], [0.003, 1.52, 6.281], [0.003, 7.994, 6.281], [-2.553, 11.231, 6.278], [2.553, 4.756, 6.278], [-2.553, 4.756, 6.278], [-5.17, 4.122, 6.485], [-5.17, 10.596, 6.485], [-0.064, 4.122, 6.485], [-2.487, 7.359, 6.486], [-7.593, 7.359, 6.486], [2.62, 7.359, 6.486], [-9.283, 6.051, 7.211], [0.93, 6.051, 7.211], [-4.177, 6.051, 7.211], [-3.479, 9.289, 7.211], [1.627, 2.815, 7.211], [-3.479, 2.815, 7.211], [-6.713, 4.282, 8.248], [-6.713, 10.757, 8.248], [-1.606, 4.282, 8.248], [-0.946, 7.519, 8.248], [-6.053, 7.519, 8.248], [-0.946, 1.044, 8.248], [-5.066, 9.448, 8.989], [0.041, 2.973, 8.989], [0.041, 9.448, 8.989], [-7.7, 6.211, 8.989], [2.513, 6.211, 8.989], [-2.594, 6.211, 8.989], [-5.152, 5.656, 9.341], [-5.13, 12.108, 9.324], [-0.022, 5.645, 9.308], [-2.516, 8.893, 9.307], [-7.633, 8.885, 9.33], [-2.515, 2.412, 9.324], [-4.127, 7.583, 10.103], [-9.27, 7.557, 10.162], [0.927, 7.586, 10.095], [-3.53, 10.777, 10.212], [1.621, 4.315, 10.155], [-3.495, 4.339, 10.081], [-0.987, 9.179, 11.118], [-6.013, 9.186, 11.064], [-0.855, 2.652, 11.033], [-6.787, 5.869, 11.118], [3.525, 5.903, 11.113], [-1.668, 5.99, 11.07], [-5.06, 11.101, 11.995], [0.02, 4.683, 11.78], [-5.046, 4.587, 11.823], [-2.657, 7.882, 11.948], [-7.685, 7.849, 11.818], [2.503, 7.871, 11.812], [-2.568, 10.506, 12.228], [2.6, 3.982, 12.173], [-2.464, 3.955, 12.019], [-0.078, 7.273, 12.054], [-5.142, 7.212, 12.01], [-0.094, 0.837, 12.169], [-4.533, 9.126, 13.135], [-0.293, 3.185, 13.424], [0.965, 9.163, 12.947], [-8.53, 6.101, 12.994], [1.658, 5.986, 12.73], [-3.464, 5.852, 12.824], [1.302, 13.178, 14.884], [0.242, 10.752, 14.5], [-0.218, 8.023, 14.612], [3.814, 12.154, 13.934], [-1.159, 14.049, 14.272], [-2.25, 11.635, 14.705], [-2.685, 9.051, 14.478], [-3.703, 14.826, 14.182], [-5.242, 12.669, 14.55], [-1.026, 16.694, 14.435], [2.873, 9.717, 14.592], [-7.791, 13.613, 14.569], [-3.736, 17.513, 14.55], [3.087, 13.86, 16.635], [2.211, 11.382, 16.629], [1.388, 8.875, 16.654], [0.614, 6.343, 16.589], [0.149, 14.941, 16.591], [-0.582, 12.412, 16.667], [-1.328, 9.894, 16.649], [-2.595, 15.862, 16.53], [-3.321, 13.382, 16.581], [-4.159, 10.896, 16.507], [-5.364, 16.851, 16.573], [-6.033, 14.373, 16.564], [-6.89, 11.872, 16.582], [1.19, 13.134, 18.552], [0.404, 10.644, 18.552], [-0.381, 8.153, 18.552], [3.94, 12.138, 18.552], [-1.56, 14.13, 18.552], [-2.345, 11.64, 18.552], [-3.131, 9.15, 18.552], [-4.309, 15.126, 18.552], [-5.095, 12.636, 18.552], [-0.774, 16.62, 18.552], [3.154, 9.648, 18.552], [-7.844, 13.632, 18.552], [-3.524, 17.617, 18.552], [2.958, 13.881, 20.514], [2.172, 11.391, 20.514], [1.386, 8.901, 20.514], [0.601, 6.41, 20.514], [0.208, 14.877, 20.514], [-0.578, 12.387, 20.514], [-1.363, 9.897, 20.514], [-2.542, 15.874, 20.514], [-3.327, 13.383, 20.514], [-4.113, 10.893, 20.514], [-5.291, 16.87, 20.514], [-6.077, 14.379, 20.514], [-6.862, 11.889, 20.514]]}, "notes_on_the_results": {"warnings": ["The ceramic's top, from which the height is taken, is at its highest Si, and 0.59 Å above the bare face's. Of the atoms in its outer 1 Å, 4 of 6 Si have risen by 0.12 to 0.59 Å and 5 of 12 Ni have risen by 0.11 to 0.18 Å. The rest have kept their heights within 0.1 Å.", "The ceramic itself would cleave for less than the work of adhesion, at 3.94 J/m².", "By PET-MAD's energies of known phases, these two would react, by 0.34 eV an atom. This is their contact before any new phase has grown."]}, "run_times": ["search of a film's placings with PET-MAD (124 atoms): 106 s on 16 vCPUs (Intel Xeon).", "r²SCAN+rVV10 relaxation of a slab, 5 runs (52 to 124 atoms): 48 to 1,273 s each on 16 vCPUs (Intel Xeon)."]}